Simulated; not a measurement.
{"formula": "Na2AgNpSe4", "space_group": "P2/m", "property": "plasma frequency and Fermi velocity", "method": {"name": "r²SCAN", "program": "The DFT code and BoltzTraP2 26.3.1", "known_error": "In our tests on 28 metals, its plasma frequencies missed the measured ones by 13% in the median and were mostly too high, most of all in the magnets Fe and FeSn, at 1.7 and 2.6 times the measured."}, "notes": ["BoltzTraP2 interpolated the bands from 777 irreducible k-points. The sums over the Fermi surface are at 300 K, without spin–orbit coupling. The plasma frequency is Drude's, unscreened. All electrons are taken to have one mean free path λ, which isn't calculated. Correlations that make electrons heavier are left out.", "In reality an actinide's 5f bands are much changed by spin–orbit coupling and by correlation, which are left out, so these figures are only a rough guide wherever those bands reach the Fermi level.", "These are the figures of the magnetic order that is given, and can change much with that order.", "The remaining notes are on the crystal's structure and ground state.", "A partly filled 5f shell has several states in r²SCAN, and a calculation can end in one that is up to 0.1 eV per atom above the lowest, with another gap and another ranking of the magnetic orders.", "The ground state's moments on neptunium are the spins alone, without the orbital moments that spin–orbit coupling brings. The real moments on neptunium, and their order, may be quite different, or they may vanish.", "r²SCAN puts the filled 5f levels of neptunium too high and the empty ones too low, which can close a gap, and then makes its magnetic order unreliable.", "r²SCAN can give a metal moments that are too large, or that the real one lacks, and can choose the wrong order."], "caution": "The crystal's structure or ground state is in some doubt; see the notes after the results.", "values": {"plasma_frequency_eV": 1.24, "rms_fermi_velocity_1e5_m_per_s": 2.07, "resistivity_times_mean_free_path_1e-16_ohm_m2": 73.0, "lowest_plasma_frequency_eV": 0.82, "highest_plasma_frequency_eV": 1.56, "resistivity_times_mean_free_path_along_best_axis_1e-16_ohm_m2": 48.2, "resistivity_times_mean_free_path_along_worst_axis_1e-16_ohm_m2": 145, "spin_polarisation_of_current_percent": 69}, "structure": {"cell": {"a": 6.739, "b": 4.164, "c": 7.389, "beta": 108.09}, "sites": [["Na", "1a", 0, 0, 0], ["Na", "1e", 0.5, 0.5, 0], ["Ag", "1f", 0, 0.5, 0.5], ["Np", "1g", 0.5, 0, 0.5], ["Se", "2m", 0.2483, 0, 0.731], ["Se", "2n", 0.2528, 0.5, 0.2719]], "relaxed_in": "r²SCAN", "starting_structure": "a calculated one from the Alexandria database"}, "ground_state": {"method": "r²SCAN", "program": "dft", "energy_above_hull_meV_per_atom": 74, "magnetic_order": "ferromagnetic", "kind_of_order_is_decided_in_this_method": false}, "notes_on_the_results": {"notes": ["The plasma frequency is 1.56 eV along a, 1.21 along b and 0.82 normal to the ab plane, with a root mean square of 1.24.", "The resistivity times λ is 48.2 × 10⁻¹⁶ Ω m² at 2° from a, 74.5 along b and 145 at 2° from the normal to the ab plane, with a harmonic mean of 73.0.", "The mean plasma frequency is 1.14 eV for the majority spin and 0.49 eV for the minority spin, which add in squares. In these sums the two spins have 0.23 and 0.11 states per eV and atom, with root-mean-square velocities of 2.30 and 1.45 × 10⁵ m/s. With one relaxation time, the current's spin polarisation is 69%, in favour of the majority spin.", "The remaining notes are on the crystal's structure and ground state.", "The magnetic order is undecided, since the states that were compared may fill their orbitals differently."]}, "run_times": {"this_property": ["r²SCAN single point with band energies, 5 runs (8 atoms, 480 k-points, spin-polarised): from 2.4 min (bands at 110 k-points) to 11 min (bands at 777 k-points) on 16 vCPUs, summing to 26 min.", "BoltzTraP2, band interpolation and Boltzmann transport, 3 runs (8 atoms, 6 bands): from 3 s (110 irreducible k-points) to 4 s (777 irreducible k-points) on 4 vCPUs (Intel Xeon), summing to 10 s.", "Together these used 7.0 vCPU-hours."]}}